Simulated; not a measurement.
{"formula": "ThOSe", "space_group": "P4/nmm", "property": "relaxed structure and ground state", "method": {"name": "AM05", "program": "VASP 6.6.1", "in_general": "The crystal is relaxed with density functional theory in VASP, a plane-wave PAW code, using AM05, a GGA functional, with spin. DFT starts from a learned potential's guess (PET-MAD or PET-OMat) where that lies near the starting structure, and from the starting structure too where the guess goes far. A few collinear magnetic orders are tried wherever a moment survives, and the relaxation keeps the starting symmetry unless such an order lowers it. All this is at 0 K, for perfectly ordered crystals, without zero-point energy, spin–orbit coupling, a Hubbard U or long-range dispersion forces. VASP gives the energies, forces and stresses, and our own optimiser moves the atoms and the cell, with the stress corrected for the finite cutoff."}, "notes": ["Thorium has no stable isotope, so this crystal is radioactive."], "structure": {"origin_choice": 2, "cell": {"a": 3.997, "c": 7.004}, "sites": [["Th", "2c", 0.25, 0.25, 0.1881], ["O", "2a", 0.75, 0.25, 0], ["Se", "2c", 0.25, 0.25, 0.6358]], "relaxed_in": "AM05", "starting_structure": "a measured one from the Crystallography Open Database", "before_relaxation": {"space_group": "P4/nmm", "origin_choice": 2, "cell": {"a": 4.018, "c": 7.02}, "sites": [["Th", "2c", 0.25, 0.25, 0.1896], ["O", "2a", 0.75, 0.25, 0], ["Se", "2c", 0.25, 0.25, 0.6367]]}}, "values": {"volume_Å3_per_atom": 18.65, "density_g_per_cm3": 9.7, "band_gap_eV": 0.61, "least_direct_gap_eV": 0.61, "magnetic_order": "none"}, "measured": ["Measured at 100 K: a = 4.018 Å and c = 7.020 Å (Koscielski et al., Inorganic Chemistry, 2012; COD 4329800). The relaxed volume is 1.3% smaller. In the measured cell, the relaxed fractional coordinates put every atom within 0.02 Å of its measured place."], "notes_on_the_results": {"notes": ["Relaxed ThOSe: space group P4/nmm, 6 atoms in the primitive cell, 18.65 Å³ per atom, 9.70 g/cm³", "Neighbours: Th has 4 O at 2.39 Å and 5 Se (4 at 3.08 and 1 at 3.14 Å) [1 more Se at 3.87 Å]. O has 4 Th at 2.39 Å. Se has 5 Th (4 at 3.08 and 1 at 3.14 Å). The shortest Th–Th distance is 3.86 Å.", "Elemental O couldn't be calculated in AM05, so there is no formation energy.", "Magnetism: no moments survive from a start with parallel spins.", "Band gap (AM05): 0.61 eV, direct, at Γ."]}, "run_times": {"this_calculation": ["VASP, AM05 single point, 3 runs (6 atoms): from 21 s (192 k-points) to 33 s (256 k-points) on 16 vCPUs, summing to 84 s.", "The learned potential PET-OMat, finite-difference Hessian to precondition DFT's relaxation (6 atoms): 9 s on 4 vCPUs (AMD EPYC).", "VASP, AM05 relaxation (6 atoms, 96 k-points, 4 steps): 79 s on 16 vCPUs (AMD EPYC).", "VASP, AM05 single point with band energies (6 atoms, 192 k-points, bands at 126 k-points): 50 s on 16 vCPUs (Intel Xeon).", "Together these used 57 vCPU-minutes."]}}